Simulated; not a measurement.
{"formula": "CsZnH3", "space_group": "P2_1/c", "property": "orbital make-up of the electronic states", "method": {"name": "r²SCAN, with Löwdin's projections of the states", "program": "our DFT code", "known_error": "In our tests on 61 crystals, our DFT code and VASP agreed within 0.05 eV on a centre and 1 point on a share nine times in ten, but another choice of orbitals often changes a share by 10 to 60% of itself, and typically moves a centre by 0.1 eV, or by 0.3 for an early metal's d and 0.7 for a metal's p."}, "notes": ["Our DFT code projects the states on free atoms' orbitals, made orthogonal by Löwdin's method, and our own script averages over energy, so counts and shares are approximate.", "A shell's centre is the mean energy of the middle 80% of its filled states, over all its element's atoms, and its marks are the means around their 10% and 90% points. Its count includes its share of the bonds, so a formally empty shell has one too.", "In our tests against measurement (in arXiv:1505.05245 and arXiv:2007.11150), r²SCAN put the d states of Zn and Cd 1.6 to 3.2 eV too high.", "Energies are from the valence-band top, and states are counted down to −12 eV, or −17 for Cs 5p and Zn 3d. A shell may have gaps between its marks, so its centre is a mean and needn't be a level. Weight in a distant band can pull a mark far out, and the centre too.", "The shares of the highest filled and the lowest empty state are means over any states that are degenerate with them. Those within 0.3 eV can differ, since a flatter band nearby can outweigh that state.", "The empty d shell of Cs isn't projected on, so the other atoms' shares take in part of that weight.", "These states are calculated without spin–orbit coupling, which would split Cs 5p.", "The remaining notes are on the crystal's structure and ground state.", "The gap in r²SCAN is typically 20 to 30% too narrow, by our tests."], "caution": "Some of these results are doubtful; see the notes after them.", "values": {"filled_shells": {"Cs 5p": {"electrons_per_atom": 6.0, "centre_eV": -7.38, "lower_mark_eV": -7.7, "upper_mark_eV": -6.9}, "Zn 3d": {"electrons_per_atom": 10.0, "centre_eV": -5.08, "lower_mark_eV": -5.7, "upper_mark_eV": -4.2}, "H 1s": {"electrons_per_atom": 1.6, "centre_eV": -1.58, "lower_mark_eV": -5.7, "upper_mark_eV": -0.3}}, "shares_within_0.3_eV_of_the_valence_band_top_percent": {"H 1s": 85, "Zn 3d": 9, "the rest": 6}, "shares_within_0.3_eV_of_the_conduction_band_bottom_percent": {"H 1s": 2, "the rest": 98}, "shares_of_the_highest_filled_state_percent": {"H 1s": 89, "Zn 3d": 8, "the rest": 3}, "shares_of_the_lowest_empty_state_percent": {"H 1s": 2, "the rest": 98}}, "structure": {"cell": {"a": 6.742, "b": 5.517, "c": 12.015, "beta": 116.36}, "sites": [["Cs", "4e", 0.2255, 0.2459, 0.181], ["Zn", "4e", 0.3703, 0.6774, 0.968], ["H", "4e", 0.2746, 0.7348, 0.5614], ["H", "4e", 0.2759, 0.7302, 0.3277], ["H", "4e", 0.346, 0.1456, 0.461]], "relaxed_in": "r²SCAN", "starting_structure": "a calculated one from the Alexandria database"}, "ground_state": {"method": "r²SCAN", "program": "our DFT code", "energy_above_hull_meV_per_atom": 0, "magnetic_order": "none"}, "notes_on_the_results": {"notes": ["The highest energy at which Cs 5p holds most of the states is −7.14 eV, and the next band begins 1.00 eV above that.", "The rest of the states lies in shells that aren't named, such as most elements' outer s, or in no orbital, as between the atoms. At the conduction-band bottom it is so large that the named shells are a poor description. Most metals' empty p shells aren't projected on, so their neighbours' counts and shares take in part of that weight."]}, "run_times": {"this_property": ["Our DFT code, r²SCAN single point with density of states (20 atoms, 60 k-points, 540-point k-mesh for the density of states): 24 s on 16 vCPUs (AMD EPYC)."]}}